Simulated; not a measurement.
{"formula": "Ag3AmF8", "space_group": "C2/m", "property": "magnetic ground state among collinear orders", "method": {"name": "r²SCAN", "program": "dft", "known_error": "On compounds of Ce, Yb and the actinides in our tests, it told rightly whether a magnet has a net moment or is an antiferromagnet in 29 of 41, and gave moments to 30 of 43 that have no magnetic order."}, "notes": ["The moments are spins alone, and a site's is that within a sphere whose radius is about 0.4 of its atom's shortest bond.", "A label such as Ag2 counts that element's sites, in the structure's order.", "The values with spin–orbit coupling rest on a further run, with no atom moved and the spins started along c. All the others leave it out.", "Nearly all the compounds of Am from which the hull is built are copies of like elements' compounds, so a missing competing phase is likelier than usual.", "A partly filled 5f shell has several states in r²SCAN, and a calculation can end in one that is up to 0.1 eV per atom above the lowest, with another gap and another ranking of the magnetic orders. An order of the 5f electrons can distort a crystal far more here than it really does: in our tests it strained a cubic one by 3.5%. In our tests against measurement, r²SCAN bound trivalent americium too weakly, by about 0.8 eV for each Am atom, and tetravalent by 0.4. So it can make americium divalent where it really isn't.", "The moments on americium are the spins alone, without the orbital moment. In trivalent americium, the usual kind, the orbital moment cancels the spin, so americium may really have no moment.", "r²SCAN puts the filled 5f levels of americium too high and the empty ones too low, so the real gap may be much wider than r²SCAN's, as it was by 1.5 to 2 eV in our tests of three dioxides."], "caution": "Some of these results are doubtful; see the notes after them.", "values": {"magnetic_order": "antiferromagnetic", "kind_of_order_is_decided_in_this_method": false, "net_moment_μB_per_formula_unit": 0.0, "site_moments_μB": {"Ag2": [0.12, -0.12], "Ag1": [0.44, -0.44], "Am": [4.66, -4.66], "F3": [0.08, -0.08], "F2": [0.04, -0.04]}, "without_it_on_the_same_k_points": {"sizes_of_spin_moments_μB": {"Ag": {"from": 0.12, "to": 0.44}, "Am": 4.66}}, "list_of_orders": [{"order": "parallel spins on Am with Ag opposed", "energy_meV_per_magnetic_atom": -67}, {"order": "parallel spins", "energy_meV_per_magnetic_atom": 0}, {"order": "spins opposed in 1/3 of the Ag–Ag pairs at 3.82 Å, 1/3 of the Ag–Am pairs at 3.82 Å and 2/3 at 4.04 Å", "energy_meV_per_magnetic_atom": 1.6}, {"order": "spins opposed in all of the Ag–Ag pairs at 3.82 Å, all of the Ag–Am pairs at 3.82 Å and none at 4.04 Å", "energy_meV_per_magnetic_atom": 45}]}, "structure": {"cell": {"a": 8.222, "b": 7.508, "c": 5.691, "beta": 91.95}, "sites": [["Ag", "2a", 0, 0, 0], ["Ag", "4f", 0.25, 0.25, 0.5], ["Am", "2b", 0, 0.5, 0], ["F", "4i", 0.2719, 0, 0.7956], ["F", "4i", 0.3181, 0, 0.2722], ["F", "8j", 0.024, 0.2323, 0.227]], "relaxed_in": "r²SCAN", "starting_structure": "a guess, made by putting other elements into another crystal's structure, with its cell estimated from like compounds, by learned potentials and a fit to DFT's volumes"}, "ground_state": {"method": "r²SCAN", "program": "dft", "energy_above_hull_meV_per_atom": 0}, "notes_on_the_results": {"notes": ["By their coarse meshes of k-points, the list's energies can be several meV off.", "The crystal's relaxation began in space group Pm-3m with 12 atoms in the primitive cell, and didn't keep that symmetry.", "The magnetic order is undecided, since the states that were compared may fill their orbitals differently. The values are for the one that ends lowest. Spins are opposed in all of the Am–Am pairs at 5.57 Å and in all at 5.69 Å.", "This is the lowest state found from 20 collinear starts. The list's distances and energies, per Am, are from rougher runs with fewer k-points, on one structure from earlier in the search, far from the final one. The order that ends lowest has all of Ag–Am at 3.82 Å and none at 4.04 Å opposed. With the two compared states relaxed and with the full k-points, this state lies 82 meV per Am below the state whose large Am spins are parallel. The list leaves out further states, from +25 up.", "A start with parallel spins that is relaxed from this order's structure ends 9.8 meV per Am above it. So the larger difference holds a change of structure, and isn't only a coupling of the spins.", "The starting structure's symmetry leaves electrons in a partly filled degenerate level, so strains that split it were tried too, and led to this state. Parallel spins weren't found with it split alike, so the difference between the two isn't a coupling of spins alone."]}}